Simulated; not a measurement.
{"formula": "Si", "space_group": "Fd-3m", "property": "point defect", "of": {"defect": "interstitial Cr"}, "method": {"name": "r²SCAN supercell at one k-point, searched from several starting structures in PBEsol, corrected for its size, and set against HSE06's band edges, with the energies of the states that are stable or nearly so from a larger supercell of 128 atoms", "program": "VASP 6.6.1, with our DFT code for the band edges and the permittivity, and pydefect 0.10.1 for the correction", "known_error": "Twenty-nine levels of Ti to Cu, nearly all in tetrahedral semiconductors, were 0.2 eV from measured ones on average, but both in gaps of over 3.5 eV were 0.8 too high; formation energies were 0.5 eV off for Schottky and Frenkel pairs, nearly all in halides, and a like calculation of neutral oxygen vacancies was 0.8 eV off; those tests had no larger supercell."}, "notes": ["Where Cr has a partly filled d or f shell, its levels are less sure, since r²SCAN misplaces such a shell."], "caution": "Some of these results are doubtful; see the notes after them.", "structure": {"origin_choice": 2, "cell": {"a": 5.444}, "sites": [["Si", "8a", 0.125, 0.125, 0.125]], "relaxed_in": "r²SCAN", "starting_structure": "a measured one from the Crystallography Open Database"}, "values": {"host_band_gap_eV": 1.15, "stable_charges": [1, 0], "transition_levels": [{"charges": "+1/0", "above_valence_band_eV": 1.01, "below_conduction_band_eV": 0.13}], "formation_energy_with_fermi_level_at_valence_band_top_eV": {"+3": 2.74, "+2": 2.14, "+1": 1.8, "0": 2.81, "-1": 4.08, "-2": 5.93}, "formation_energy_with_fermi_level_in_mid_gap_eV": 2.37, "growth_for_these_energies": {"favours_the_defect": "most", "chemical_potentials_from_elements_at_0_K_eV": {"Cr": -0.8}, "in_equilibrium_with": ["solid CrSi₂ from the Materials Project"]}, "unpaired_electrons": {"+1": 5, "0": 4}}, "measured": ["Measured on Si (Fd-3m): defect level above the valence band 0.95 eV (for Cr, donor (0/+), interstitial).", "Measured on Si (Fd-3m): defect level below the conduction band 0.225 eV (single crystal, for Cr, interstitial donor (0/+), zero-field value from Poole-Frenkel extrapolation, proposed identity, DLTS).", "Measured on Si (Fd-3m): defect level below the conduction band 0.22 eV (for Cr, donor 0/+, interstitial).", "Measured on Si (Fd-3m): defect level below the conduction band 0.22 eV (for Cr, donor, 0/+, interstitial)."], "ground_state": {"method": "r²SCAN", "program": "our DFT code", "energy_above_hull_meV_per_atom": 0, "magnetic_order": "none"}, "notes_on_the_results": {"notes": ["Charges from +4 to −2 were calculated, in a supercell of 54 atoms whose images lie 11.5 Å apart. There, at one mean-value k-point, away from Γ, VASP relaxed 25 defect structures with PBEsol, and then, with r²SCAN, the best at each charge that the defect held. A relaxation stops, often at its first step in the second functional, once it is predicted to gain under 4 meV more in the first or 8 meV in the second, and that gain is counted. One that runs out of steps may have up to 50 meV left. The size correction (after Kumagai and Oba) uses a static permittivity of 11.7.", "Aligned by the mean electrostatic potential, HSE06's valence-band top lies 0.27 eV below r²SCAN's, and its conduction-band bottom 0.09 eV above r²SCAN's, whose gap is 0.79 eV with the supercell's settings. Unless it is said below, a deep level stays put while those edges move, so its depth changes by that edge's shift.", "With r²SCAN, VASP also relaxed the states that are stable or nearly so in a larger supercell, of 128 atoms whose images lie 15.4 Å apart, and corrected them likewise. That changed their energies by −0.02 eV at +1, −0.02 eV at 0 and −0.10 eV at −1. The results include those changes, while the structures and any other state's energy are the first cell's. Counting from the valence-band top, the first cell alone gave (+1/0) at 1.01 eV.", "No negative state was found to be stable in the gap (though the crossing (0/−1) lies only 0.12 eV inside the conduction band).", "At a charge of +1, with five unpaired electrons and 92% of the atoms' spin on one Cr, it has 10 Si at 2.45 to 2.77 Å. At a charge of 0, with four unpaired electrons and 93% of the atoms' spin on one Cr, it has 10 Si at 2.41 to 2.77 Å.", "From its element at 0 K, whatever else that would form, it costs 0.80 eV less.", "With the Fermi level at the valence-band top, the formation energy is 3.77 eV at a charge of +4. By these runs that charge is never stable, and in a larger cell the defect may not keep it.", "At a charge of +3 and +2, where it isn't stable, the last carriers may be the band's own, which only so small a cell holds near the defect. The size correction reaches 1.8 eV in the first supercell, so the energy at a charge of +3 is less sure. Only the nearest neighbours are listed, so longer bonds may be left out.", "The remaining notes are on the crystal's structure and ground state.", "At its size, the gap in r²SCAN is typically 20 to 40% too narrow, by our tests, and can be under half the real one."]}, "run_times": {"this_property": ["Our DFT code, r²SCAN single point (2 atoms, 6×6×6 k-mesh): 5 s on 4 vCPUs (Intel Xeon).", "Our DFT code, HSE06 single point with band energies (2 atoms, 7×7×7 k-mesh, bands at 3 k-points): 4 s on 16 vCPUs (Intel Xeon).", "Our DFT code, r²SCAN single point with band energies (2 atoms, 432 k-points, bands at 4 k-points): 5 s on 4 vCPUs (Intel Xeon).", "Our DFT code, r²SCAN DFPT Γ-point phonons, permittivity and Born charges with their ground state (2 atoms, 7×7×7 k-mesh, 12×12×12 k-mesh for the density and further k-points of its own for the field's response): 14 s on 4 vCPUs (Intel Xeon).", "pydefect, finite-size charge corrections, 30 runs: 2 to 3 s each on 4 vCPUs, summing to 64 s.", "Its runs, timed or not, include those on the perfect crystal, and any on an element, but not those behind its hull of competing phases."]}}